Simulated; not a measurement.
{"formula": "Hg6Si2O7", "space_group": "C2/m", "property": "point defect", "of": {"defect": "interstitial H"}, "method": {"name": "DD-RSH-CAM supercell at one k-point, with the atoms held where r²SCAN left them after a search in PBEsol, and corrected for its size", "program": "VASP 6.6.1, with our DFT code for the band gap and the permittivities, and pydefect 0.10.1 for the correction", "known_error": "Hydrogen's levels were 0.13 eV from measured ones on average in eight semiconductors."}, "notes": ["Charges from +1 to −1 were calculated, in a supercell of 60 atoms whose images lie 9.8 Å apart. There, at one mean-value k-point, away from Γ, VASP relaxed 14 defect structures with PBEsol, and then, with r²SCAN, the best at each charge that the defect held. A relaxation stops, often at its first step in the second functional, once it is predicted to gain under 4 meV more in the first or 8 meV in the second, and that gain is counted. One that runs out of steps may have up to 50 meV left. The size correction (after Kumagai and Oba) uses a static permittivity of 10.2 to 12.5 by axis.", "Only its likeliest places were calculated, so a lower one may have been missed. Only the nearest neighbours are listed, so longer bonds may be left out.", "In our tests on nine oxides of Zn, Cd or main-group metals, DD-RSH-CAM's gap was always wider than the measured one, by 0.7 eV on average. So this gap may be too wide, and levels may lie nearer one edge or both than is given.", "The remaining notes are on the crystal's structure and ground state.", "The gap in r²SCAN is typically 20 to 30% too narrow, by our tests."], "caution": "Some of these results are doubtful; see the notes after them.", "structure": {"cell": {"a": 11.818, "b": 7.634, "c": 6.1, "beta": 111.57}, "sites": [["Hg", "4i", 0.3853, 0, 0.9528], ["Hg", "8j", 0.116, 0.26, 0.5831], ["Si", "4i", 0.1474, 0, 0.1031], ["O", "2a", 0, 0, 0], ["O", "4i", 0.1944, 0, 0.8805], ["O", "8j", 0.1937, 0.1766, 0.262]], "relaxed_in": "r²SCAN", "starting_structure": "a measured one from the Crystallography Open Database"}, "values": {"host_band_gap_eV": 2.79, "stable_charges": [1, -1], "further_charges_may_be_stable": true, "transition_levels": [{"charges": "+1/-1", "above_valence_band_eV": 2.45, "below_conduction_band_eV": 0.34}]}, "ground_state": {"method": "r²SCAN", "program": "our DFT code", "energy_above_hull_meV_per_atom": 0, "magnetic_order": "none"}, "notes_on_the_results": {"notes": ["VASP then ran DD-RSH-CAM on five of the defect's structures and on the perfect cell, with the atoms held. Those are the states that were stable in r²SCAN or might become so, and the hybrid hasn't tested any other charge. The valence-band top is the perfect cell's highest level, moved by r²SCAN's step from its k-point to the true top, and the gap of 2.8 eV is DD-RSH-CAM's by our DFT code. These values leave out spin–orbit coupling, which hardly changes the ground state's gap. DD-RSH-CAM's share of exact exchange falls from 100% at short range to 19% at long range, which is the inverse of the crystal's electronic permittivity, and is half way between at 0.4 Å.", "As the Fermi level rises through the gap, the defect's charge goes from +1 to −1. (+1/−1) lies 2.45 eV above the valence-band top and 0.34 eV below the conduction-band bottom. It takes more than one electron at once (negative U), and there the charge 0 lies 0.28 eV higher by a hydrogen-like estimate.", "Counting from the valence-band top, the study from r²SCAN's energies, in HSE06's gap of 2.4 eV, has (+1/0) shallow, about 0.058 eV from the conduction-band bottom by a hydrogen-like model.", "At a charge of +1, it has 1 O at 1.01 Å, and one Hg atom has moved 0.9 Å away from it. At a charge of −1, it has 1 O at 1.00 Å, and one Hg atom has moved 1.0 Å away from it.", "In r²SCAN the lowest state at a charge of −1 came from the proton's own structure, and lies 0.30 eV below the best from the other starting structures. From +1 to that state the H stays bonded to O, and one Hg–O bond lengthens from 2.24 to 2.72 Å.", "A charge of 0 came out stable in r²SCAN, and here its energy is only an estimate, so the level that skips it may be false."]}, "run_times": {"this_property": ["Our DFT code, r²SCAN DFPT permittivity and Born charges with their ground state (15 atoms, 60 k-points, further k-points of its own for the field's response): 83 s on 4 vCPUs (Intel Xeon).", "Our DFT code, RPA@r²SCAN dielectric matrix at one q-point with its ground state (15 atoms, 2 k-points, 1,068 empty bands, 150 eV screening cutoff): 22 s on 16 vCPUs (AMD EPYC).", "Our DFT code, DD-RSH-CAM single point (15 atoms, 36 k-points): 77 s on 16 vCPUs (Intel Xeon).", "Our DFT code, DD-RSH-CAM's screened stand-in single point with band energies (15 atoms, 36 k-points, bands at 4 k-points): 2.4 min on 16 vCPUs (Intel Xeon).", "Our DFT code, r²SCAN single point, 2 runs (15 atoms): 9 s (36 k-points) and 12 s (150 k-points) on 4 vCPUs.", "Our DFT code, HSE06 single point with band energies (15 atoms, 36 k-points, bands at 4 k-points): 2.0 min on 16 vCPUs (Intel Xeon).", "Our DFT code, r²SCAN single point with band energies (15 atoms, 75 k-points, bands at 4 k-points): 19 s on 4 vCPUs (Intel Xeon).", "Our DFT code, r²SCAN DFPT Γ-point phonons, permittivity and Born charges with their ground state (15 atoms, 60 k-points, further k-points of its own for the field's response): 45 s on 16 vCPUs (AMD EPYC).", "pydefect, finite-size charge corrections, 18 runs: 2 to 3 s each on 4 vCPUs, summing to 41 s.", "Its runs, timed or not, include those on the perfect crystal, and the semilocal search for the defect's structures."]}}